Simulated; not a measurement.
{"formula": "Zr2CP", "space_group": "P6_3/mmc", "property": "Bader charges", "method": {"name": "r²SCAN, with Bader's analysis of the density", "program": "our DFT code", "known_error": "In our tests on over 100 crystals, our DFT code's and VASP's mean charges of an element differed by 0.01 e in the median, and by about 0.3 e at most, in perchlorates, where our DFT code's match a calculation with all the electrons."}, "notes": ["A Bader charge is not an oxidation state: in a salt it's usually smaller, and in an alloy it also counts how the atoms share the space.", "Our own script averages the atoms' charges, and gives any maximum of the density on a bond between two like atoms of a non-metal or metalloid to those atoms.", "Electrons between the atoms, as in an electride, count as an atom's unless the density has a maximum there."], "structure": {"cell": {"a": 3.467, "c": 12.172}, "sites": [["Zr", "4f", "1/3", "2/3", 0.6049], ["C", "2a", 0, 0, 0], ["P", "2c", "1/3", "2/3", 0.25]], "relaxed_in": "r²SCAN", "starting_structure": "a calculated one from the Alexandria database"}, "values": {"mean_charges_e": {"Zr": 1.86, "C": -2.13, "P": -1.58}, "mean_basin_volumes_Å3": {"Zr": 12.6, "C": 15.7, "P": 22.4}}, "ground_state": {"method": "r²SCAN", "program": "our DFT code", "energy_above_hull_meV_per_atom": 38, "magnetic_order": "none"}, "run_times": {"this_property": ["Our DFT code, r²SCAN single point with Bader charges (8 atoms, 784 k-points): 12 s on 4 vCPUs (AMD EPYC)."]}}